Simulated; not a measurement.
{"formula": "Sc2FeC2", "space_group": "Pnma", "property": "orbital make-up of the electronic states", "method": {"name": "r²SCAN, with Löwdin's projections of the states", "program": "our DFT code", "known_error": "In our tests on 61 crystals, our DFT code and VASP agreed within 0.05 eV on a centre and 1 point on a share nine times in ten, but another choice of orbitals often changes a share by 10 to 60% of itself, and typically moves a centre by 0.1 eV, or by 0.3 for an early metal's d and 0.7 for a metal's p."}, "notes": ["Our DFT code projects the states on free atoms' orbitals, made orthogonal by Löwdin's method, and our own script averages over energy, so counts and shares are approximate.", "A shell's centre is the mean energy of the middle 80% of its filled states, over all its element's atoms, and its marks are the means around their 10% and 90% points. Its count includes its share of the bonds, so a formally empty shell has one too.", "Energies are from the Fermi level, and states are counted down to −12 eV, or −17 for Sc 3d and C 2p. A shell may have gaps between its marks, so its centre is a mean and needn't be a level. Weight in a distant band can pull a mark far out, and the centre too.", "Densities of states are of both spins, and are converged to about 5%, except beside narrow peaks and in dips. Those at the Fermi level are averaged over about 0.1 eV, so beside a steep edge they take in its tail.", "The rest of the states lies in shells that aren't named, such as most elements' outer s, or in no orbital, as between the atoms. Most metals' empty p shells aren't projected on, so their neighbours' counts and shares take in part of that weight.", "The d shell of Sc is wide enough to take in part of the neighbours' states, so its weight in the filled states and at the Fermi level can be too high.", "The remaining notes are on the crystal's structure and ground state.", "r²SCAN puts the magnetic metals Cr, Fe and Co too low in energy beside many of their compounds, so one that has been made can seem unstable, most of all where that element is among its competing phases.", "r²SCAN can give a metal moments that are too large, or that the real one lacks, and can choose the wrong order."], "caution": "The crystal's structure or ground state is in some doubt; see the notes after the results.", "values": {"filled_shells": {"Sc 3d": {"electrons_per_atom": 1.8, "centre_eV": null, "lower_mark_eV": null, "upper_mark_eV": -0.4}, "Fe 3d": {"electrons_per_atom": 6.7, "centre_eV": -2.95, "lower_mark_eV": -5.2, "upper_mark_eV": -1.0}, "C 2p": {"electrons_per_atom": 3.4, "centre_eV": -3.29, "lower_mark_eV": -5.1, "upper_mark_eV": -1.3}}, "states_at_the_fermi_level_per_eV_per_atom": 0.35, "mean_states_per_eV_per_atom_in_ranges_from_the_fermi_level": {"−1.5 to 0 eV": 0.45, "−0.3 to 0 eV": 0.38, "0 to 0.3 eV": 0.42, "0 to 1.5 eV": 0.59}, "shares_at_the_fermi_level_percent": {"Sc 3d": 43, "Fe 3d": 29, "C 2p": 21, "the rest": 8}, "states_at_the_fermi_level_per_eV_per_atom_of_its_element": {"Sc 3d": 0.37, "Fe 3d": 0.5, "C 2p": 0.18}}, "structure": {"cell": {"a": 6.067, "b": 4.687, "c": 9.078}, "sites": [["Sc", "4c", 0.0332, 0.25, 0.2161], ["Sc", "4c", 0.1684, 0.25, 0.5601], ["Fe", "4c", 0.2203, 0.25, 0.8643], ["C", "4c", 0.3216, 0.25, 0.0543], ["C", "4c", 0.4515, 0.25, 0.7352]], "relaxed_in": "r²SCAN", "starting_structure": "a calculated one from the Alexandria database"}, "ground_state": {"method": "r²SCAN", "program": "our DFT code", "energy_above_hull_meV_per_atom": 70, "magnetic_order": "ferrimagnetic"}, "notes_on_the_results": {"notes": ["Part of Sc 3d lies far down, among the s bands, which pull its lower mark down to −8.1 eV, and can pull its centre too, which comes out at −2.53 eV, so neither is given as a value.", "Within 1.5 eV of the Fermi level the density of states, per eV and atom and averaged over about 0.1 eV, is highest (0.75) at +0.90 eV. Within 1.5 eV of the Fermi level it is lowest (0.34) at −0.80 eV.", "The remaining notes are on the crystal's structure and ground state.", "In its magnetic order, a distortion shifts atoms by up to 0.03 Å, which is averaged out in the structure that is given."]}, "run_times": {"this_property": ["Our DFT code, r²SCAN single point with density of states (20 atoms, 192 k-points, 1,232-point k-mesh for the density of states, spin-polarised): 7.1 min on 16 vCPUs (Intel Xeon)."]}}